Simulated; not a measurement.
{"formula": "Fe2O3", "space_group": "R-3c", "property": "lattice thermal conductivity", "of": {"temperature_K": 600}, "method": {"name": "the phonons' Boltzmann equation with three-phonon, four-phonon and isotope scattering but none by spins, and wave-like tunnelling between branches, on forces from r²SCAN+U", "program": "The DFT code, phono3py 4.13 and FourPhonon 1.3, with our own scripts for the force constants", "known_error": "In our test of r²SCAN near 300 K on 7 crystals with such strongly damped phonons, it was typically a factor of 1.4 from the measured value, and mostly too low. None of those was a metal or a magnet, or held hydrogen."}, "notes": ["The conductivity is a mean over directions, for the perfect lattice as it is at 0 K, whether or not that survives to this temperature.", "The force constants were fitted to the forces in 96 randomly displaced supercells, with Born charges found by perturbation theory with PBEsol+U, on the crystal as relaxed in that.", "The forces are those of the antiferromagnetic state that was calculated, at 0 K. Heat that the spins carry is left out, and so is their scattering of phonons. That scattering would lower the lattice's part, above all where the spins are disordered. In our test at 300 K, MnF₂, MnO and MnTe, and NiO and Fe₂O₃ with a U, came out at 0.7 to 1.4 times their measured conductivities, but Cr₂O₃ at 3.4 times.", "The strongest bonds set the cubic forces' share, which says little of a loosely held atom.", "The carriers' medians are weighted by the heat that each mode carries, and that of the free path needn't be the product of the other two. These medians follow whichever modes still carry the heat, so more scattering can raise them.", "Branches are counted from the lowest at each wavevector.", "The phonons' mesh has 1,089 wavevectors, and a listed mode's share of the heat is that of all its equivalent wavevectors together. The modes nearest Γ also stand for the longer waves that the mesh misses, so their shares, and those of the lowest frequencies, depend on the mesh.", "Tunnelling between branches is in the conductivity, and is left out of the shares of the heat and of the medians. Tunnelling isn't calculated again for any figure in grains, with one isotope or without four-phonon scattering.", "The grains' walls are taken to scatter every phonon.", "The heat capacity and the diffusivity too are the vibrations' alone.", "Wavevectors q are in the reciprocal axes of the conventional cell.", "The remaining notes are on the crystal's structure and ground state.", "In our tests on oxides, the gap in r²SCAN with a U missed measured ones by 0.5 eV on average, and was about as often too wide as too narrow.", "r²SCAN+U can choose the wrong magnetic order, or give one to a crystal that really has none."], "caution": "Some of these results are doubtful; see the notes after them.", "structure": {"cell": {"a": 5.048, "c": 13.785}, "sites": [["Fe", "12c", 0, 0, 0.145], ["O", "18e", 0.3055, 0, 0.25]], "relaxed_in": "r²SCAN+U (U = 2.5 eV on Fe)", "starting_structure": "a measured one from the Crystallography Open Database"}, "values": {"conductivity_W_per_m_K": 6.7, "conductivity_by_axis_W_per_m_K": {"a": 6.5, "b": 6.5, "c": 6.9}, "isotopically_pure_conductivity_W_per_m_K": 6.7, "conductivity_in_100_nm_grains_W_per_m_K": 4.9, "lattice_thermal_diffusivity_mm2_per_s": 1.8, "isochoric_heat_capacity_MJ_per_m3_K": 3.8, "heat_carriers": {"median_free_path_nm": 22, "median_speed_km_per_s": 4.1, "median_lifetime_ps": 5.2, "percent_of_heat_capacity_that_carries_half_the_heat": 0.6}, "frequency_below_which_heat_is_carried_cm-1": {"50%": 86, "90%": 241}, "percent_of_heat_by_frequency_cm-1": {"0 to 50": 18, "50 to 100": 38, "100 to 150": 17, "150 to 200": 10, "200 to 250": 8, "250 to 300": 4, "300 to 350": 2, "over 350": 3}, "percent_of_heat_by_branch": {"1": 16, "2": 31, "3": 29, "4": 2, "5": 3, "6": 4, "7 to 30": 15}, "modes_that_carry_the_most_heat": [{"branch": 3, "at": "q = (1/11, 0, 0)", "equivalent_wavevectors": 6, "frequency_cm-1": 57, "speed_km_per_s": 8.2, "lifetime_ps": 20, "percent_of_heat": 8.3}, {"branch": 3, "at": "q = (0, 0, 1/3)", "equivalent_wavevectors": 2, "frequency_cm-1": 62, "speed_km_per_s": 7.5, "lifetime_ps": 29, "percent_of_heat": 4.6}, {"branch": 2, "at": "q = (1/11, 0, 1/3)", "equivalent_wavevectors": 6, "frequency_cm-1": 46, "speed_km_per_s": 4.3, "lifetime_ps": 41, "percent_of_heat": 4.6}, {"branch": 2, "at": "q = (1/11, 0, 0)", "equivalent_wavevectors": 6, "frequency_cm-1": 30, "speed_km_per_s": 4.3, "lifetime_ps": 41, "percent_of_heat": 4.6}, {"branch": 1, "at": "q = (0, 1/11, 1/3)", "equivalent_wavevectors": 6, "frequency_cm-1": 45, "speed_km_per_s": 4.2, "lifetime_ps": 28, "percent_of_heat": 3.0}, {"branch": 3, "at": "q = (1/11, 0, 1/3)", "equivalent_wavevectors": 6, "frequency_cm-1": 84, "speed_km_per_s": 7.7, "lifetime_ps": 7.0, "percent_of_heat": 2.5}, {"branch": 2, "at": "q = (0, 1/11, 1/3)", "equivalent_wavevectors": 6, "frequency_cm-1": 48, "speed_km_per_s": 4.4, "lifetime_ps": 17, "percent_of_heat": 2.0}, {"branch": 3, "at": "q = (1/11, 1/11, 0)", "equivalent_wavevectors": 6, "frequency_cm-1": 98, "speed_km_per_s": 7.9, "lifetime_ps": 6.4, "percent_of_heat": 2.0}], "heat_capacity_weighted_anharmonic_linewidth_percent_of_frequency": 4.2, "cubic_forces_at_classical_thermal_displacements_percent_of_harmonic": 21, "four_phonon_percent_of_heat_carrying_phonons_scattering": 10, "tunnelling_percent_of_conductivity": 11}, "measured": ["The measured thermal conductivity of the lattice is 11.3 W/(m K), at 300 K (quoted by Toher et al., arXiv:1407.7789, 2014).", "Defects scatter too, so a real sample's value tends to lie below a perfect crystal's."], "ground_state": {"method": "r²SCAN+U", "program": "dft", "energy_above_hull_meV_per_atom": 0, "magnetic_order": "antiferromagnetic"}, "notes_on_the_results": {"notes": ["The conductivity would be 10% higher without four-phonon scattering, and unchanged in the relaxation-time approximation.", "Our own correction for the longest sound waves, which phono3py's mesh samples poorly, gives 13% of the conductivity.", "At 600 K its phonons are strongly damped. Heat then also shifts their frequencies, which is left out, and can change the value by a third or more.", "A separate calculation of its harmonic spectrum, by frozen waves, found no imaginary mode at its own wavevectors."]}, "run_times": {"this_property": ["Drawing of randomly displaced supercells: 2 s on 4 vCPUs (AMD EPYC).", "r²SCAN+U single point, 84 runs (spin-polarised): from 7 s (50 atoms, 6 k-points) to 26 s (50 atoms, 16 k-points) on 16 vCPUs (AMD EPYC), summing to 20 min.", "r²SCAN+U single point, 16 runs (spin-polarised): from 18 s (30 atoms, 12 k-points) to 28 s (40 atoms, 2×2×2 k-mesh) on 4 vCPUs (AMD EPYC), summing to 5.8 min.", "PBEsol+U single point, 2 runs (10 atoms, spin-polarised): 5 s (108 k-points) and 8 s (432 k-points) on 4 vCPUs.", "PBEsol+U relaxation (10 atoms, 108 k-points, spin-polarised, 6 steps): 9 s on 4 vCPUs (Intel Xeon Platinum 8488C).", "PBEsol+U single point with band energies, 3 runs (10 atoms, 432 k-points, spin-polarised): from 9 s (bands at 61 k-points) to 74 s (bands at 94 k-points) on 4 vCPUs, summing to 97 s.", "PBEsol+U DFPT permittivity and Born charges with their ground state (10 atoms, 162 k-points, 648-point k-mesh for the field's response in a reduced basis, spin-polarised): 2.7 min on 16 vCPUs (AMD EPYC).", "phono3py and FourPhonon, phonon Boltzmann transport with three-phonon scattering and randomly sampled four-phonon processes, after a fit of force constants to given forces (10 atoms, 1,089 three-phonon q-points): 3.8 min on 16 vCPUs (AMD EPYC).", "Together these used 7.6 vCPU-hours."]}}